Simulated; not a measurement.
{"formula": "Cs3WH8", "space_group": "I-42m", "property": "refractive index and optical absorption", "method": {"name": "r²SCAN by independent particles, moved to HSE06's gap, without excitons, local fields, phonons or spin–orbit coupling", "program": "dft", "known_error": "We have no test on magnets, and in our tests on 54 other crystals with direct gaps over 1.2 eV, it missed the refractive index measured below the gap by 3% on average."}, "notes": ["In a magnet one shift for all transitions is crude, and those within an ion's own shell, which colour many such crystals, are missing. If p, d or f levels of W form a band edge, spin–orbit coupling mixes them, which can brighten a weak or forbidden transition, though not one that parity forbids.", "Spin–orbit coupling, which is left out, may change the gap and this spectrum.", "The onsets share the error of HSE06's gap. We have no test on such magnets, and in our tests on 44 magnetic insulators of 3d metals HSE06 missed the measured gap by 0.7 eV on average.", "The remaining notes are on the crystal's structure and ground state.", "r²SCAN can choose the wrong magnetic order, or give one to a crystal that really has none."], "caution": "The crystal's structure or ground state is in some doubt; see the notes after the results.", "structure": {"cell": {"a": 6.94, "c": 8.749}, "sites": [["Cs", "2a", 0, 0, 0], ["Cs", "4d", 0, 0.5, 0.25], ["W", "2b", 0, 0, 0.5], ["H", "8i", 0.1005, 0.1005, 0.3331], ["H", "8i", 0.1787, 0.1787, 0.5535]], "relaxed_in": "r²SCAN", "starting_structure": "a guess, made by putting other elements into another crystal's structure, and relaxing or resizing it with learned potentials"}, "values": {"refractive_index_at_long_wavelengths": 1.81, "electronic_permittivity": 3.29, "refractive_index_at_589_nm": 1.86, "refractive_index_at_589_nm_by_polarisation": {"across c": 1.87, "along c": 1.85}, "birefringence_at_long_wavelengths": 0.012, "birefringence_at_589_nm": 0.018, "abbe_number": null, "onset_of_direct_absorption_at_1_per_μm_eV": 2.56, "onset_above_band_gap_eV": 0.1, "onset_of_direct_absorption_at_10_per_μm_eV": 4.85, "direct_absorption_at_589_nm_per_μm": 0, "efficiency_of_an_ideal_solar_cell_0.5_μm_thick_by_direct_absorption_percent": 3.4}, "ground_state": {"method": "r²SCAN", "program": "dft", "energy_above_hull_meV_per_atom": 0, "magnetic_order": "antiferromagnetic"}, "notes_on_the_results": {"notes": ["Every transition is moved up by 0.77 eV, which makes the least direct gap 2.54 eV, as in HSE06. The band gap in HSE06 is 2.46 eV, and without phonons nothing is absorbed between the two.", "The transition across r²SCAN's least direct gap is forbidden or nearly so: its Kane energy 2|p|²/m is under 0.01 eV. No transition at that point up to 3.0 eV higher has a mean Kane energy of 1 eV.", "Up to 10 eV, the mean ε₂, smoothed by 0.1 eV, has peaks of 0.51 at 4.0 eV, 1.0 at 4.9 eV, 4.4 at 7.4 eV and 3.8 at 8.3 eV.", "The mean index rises by 0.1156 from 656 to 486 nm, for an Abbe number of 7.5, which doesn't count, since the crystal absorbs at or near those wavelengths.", "Sunlight (AM1.5G) offers 6.8 mA/cm² above the band gap of 2.46 eV, of which a film 500 nm thick on a mirror, with no reflection at its front, absorbs 1.7 by direct transitions. With only the radiative loss of a perfect absorber with that gap, a film's efficiency would be 3.4%.", "The remaining notes are on the crystal's structure and ground state.", "Where a spin is spread over several atoms, as here, the gap in r²SCAN was typically about half of HSE06's in our tests."]}, "run_times": {"this_property": ["HSE06 single point with band energies (24 atoms, 3×3×3 k-mesh, bands at 5 k-points, spin-polarised): 62 s on 16 vCPUs (Intel Xeon).", "r²SCAN single point with independent-particle optics (24 atoms, 96 k-points, 48-point k-mesh for the optics, 143 bands, k·p interpolation between the k-points, spin-polarised): 51 s on 16 vCPUs (Intel Xeon).", "r²SCAN single point with independent-particle optics (24 atoms, 96 k-points, 1 k-point for the optics, 47 empty bands, spin-polarised): 21 s on 16 vCPUs (Intel Xeon).", "Together these used 36 vCPU-minutes."]}}